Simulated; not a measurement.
{"formula": "Ga7AlO12", "space_group": "P-1", "property": "point defect", "of": {"defect": "O vacancy", "site": ["O", "2i", 0.4496, 0.2231, 0.4359]}, "method": {"name": "HSE06 supercell at one k-point, with the atoms held where r²SCAN left them after a search in PBEsol, and corrected for its size", "program": "VASP 6.6.1, with our DFT code for the band gap and the permittivities, and pydefect 0.10.1 for the correction", "known_error": "Seven anion vacancies' levels were 0.5 eV from measured ones on average."}, "notes": ["Only the nearest neighbours are listed, so longer bonds may be left out.", "The remaining notes are on the crystal's structure and ground state.", "The gap in r²SCAN is typically 20 to 30% too narrow, by our tests."], "caution": "Some of these results are doubtful; see the notes after them.", "structure": {"cell": {"a": 7.48, "b": 7.593, "c": 8.363, "alpha": 72.73, "beta": 75.3, "gamma": 67.4}, "sites": [["Ga", "2i", 0.0273, 0.291, 0.2881], ["Ga", "2i", 0.0935, 0.0899, 0.7048], ["Ga", "2i", 0.1635, 0.6586, 0.0444], ["Ga", "2i", 0.2259, 0.4576, 0.4614], ["Ga", "2i", 0.2768, 0.0415, 0.0368], ["Ga", "2i", 0.3427, 0.8434, 0.4545], ["Ga", "2i", 0.4102, 0.4113, 0.7969], ["Al", "2i", 0.4709, 0.21, 0.2102], ["O", "2i", 0.0376, 0.3103, 0.5267], ["O", "2i", 0.0516, 0.276, 0.0557], ["O", "2i", 0.1235, 0.8831, 0.618], ["O", "2i", 0.1249, 0.8677, 0.1315], ["O", "2i", 0.197, 0.4721, 0.6954], ["O", "2i", 0.2207, 0.4358, 0.2195], ["O", "2i", 0.2924, 0.0622, 0.2753], ["O", "2i", 0.3099, 0.0189, 0.8047], ["O", "2i", 0.3752, 0.6338, 0.3697], ["O", "2i", 0.3802, 0.6229, 0.878], ["O", "2i", 0.4496, 0.2231, 0.4359], ["O", "2i", 0.4619, 0.1936, 0.9779]], "relaxed_in": "r²SCAN", "starting_structure": "an ordered model of a disordered alloy, made by putting other elements into a structure from the Materials Project or the Crystallography Open Database and relaxing it with the learned potential PET-OMat"}, "values": {"host_band_gap_eV": 4.38, "stable_charges": [2, 0], "further_charges_may_be_stable": true, "transition_levels": [{"charges": "+2/0", "above_valence_band_eV": 2.93, "below_conduction_band_eV": 1.44}]}, "ground_state": {"method": "r²SCAN", "program": "our DFT code", "energy_above_hull_meV_per_atom": 2, "magnetic_order": "none"}, "notes_on_the_results": {"notes": ["Charges from +2 to 0 were calculated, in a supercell of 120 atoms whose images lie 9.7 Å apart. There, at one mean-value k-point, away from Γ, VASP relaxed ten defect structures with PBEsol, and then, with r²SCAN, the best at each charge that the defect held. A relaxation stops, often at its first step in the second functional, once it is predicted to gain under 4 meV more in the first or 8 meV in the second, and that gain is counted. One that runs out of steps may have up to 50 meV left. The size correction (after Kumagai and Oba) uses a static permittivity of 9.6 to 12.1 by axis. Of three sites it is on the one that is lowest at a charge of +2, by 0.09 and 0.33 eV in PBEsol. Its other charges were started only there, and on another site its levels may differ. Of the twelve sites that O has, only three were calculated.", "VASP then ran HSE06 on three of the defect's structures and on the perfect cell, with the atoms held. Those are the states that were stable in r²SCAN or might become so, and the hybrid hasn't tested any other charge. The valence-band top is the perfect cell's highest level, moved by r²SCAN's step from its k-point to the true top, and the gap of 4.4 eV is HSE06's by our DFT code.", "As the Fermi level rises through the gap, the defect's charge seems to go from +2 to 0. (+2/0) lies 2.93 eV above the valence-band top and 1.44 eV below the conduction-band bottom. It takes more than one electron at once (negative U), and there the charge +1 lies 0.27 eV higher. No negative state was found to be stable in the gap.", "Counting from the valence-band top, the study from r²SCAN's energies, in the same gap, has (+2/0) at 2.85 eV.", "At a charge of +2, one Ga atom nearby moves 1.2 Å away from the site, and then has 4 O at 1.82 to 2.22 Å. At a charge of 0, its 2 nearest Ga (at first 1.83 to 1.94 Å away) move by 0.1 to 0.3 Å inwards, and its nearest Al (at first 1.88 Å away) moves about 0.2 Å outwards.", "No run was made at a negative charge, since the search stops where PBEsol shows no level of the defect's own for more electrons, so such a state isn't ruled out.", "The study in r²SCAN has these doubts, which the hybrid hasn't tested. A separate search, for the crystal's neutral vacancies, which our DFT code relaxed from a learned potential's guesses, found this defect lower, with a formation energy at the valence-band top of 0.93 eV at a charge of 0, though perhaps on another site. So a stable charge or a level may be missing or wrong here.", "HSE06 often makes so wide a gap too narrow, by a few tenths of an eV or, in the widest, by over 2 eV, so levels may lie further from one edge or both than is given, and one just inside the true gap may be missed."]}, "run_times": {"this_property": ["Our DFT code, r²SCAN single point (40 atoms, 3×3×3 k-mesh): 16 s on 4 vCPUs (AMD EPYC 9R45).", "Our DFT code, HSE06 single point with band energies (40 atoms, 18 k-points, bands at 1 k-point): 4.1 min on 16 vCPUs (AMD EPYC).", "Our DFT code, r²SCAN single point with band energies (40 atoms, 48 k-points, bands at 4 k-points): 19 s on 16 vCPUs (AMD EPYC).", "Our DFT code, r²SCAN DFPT Γ-point phonons, permittivity and Born charges with their ground state (40 atoms, 3×3×3 k-mesh, further k-points of its own for the field's response): 4.3 min on 16 vCPUs (AMD EPYC).", "pydefect, finite-size charge corrections, 10 runs: 2 to 4 s each on 4 vCPUs (AMD EPYC), summing to 27 s.", "Its runs, timed or not, include those on the perfect crystal, and the semilocal search for the defect's structures."]}}